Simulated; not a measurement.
{"formula": "CaAs", "space_group": "P-62m", "property": "Raman spectrum", "method": {"name": "harmonic modes at Γ, from force constants by displacements in r²SCAN+rVV10, and Born charges and Raman tensors by perturbation theory in r²SCAN, with Placzek's formula for a powder's areas at 532 nm and 300 K, off resonance", "program": "The DFT code, with our own scripts for the modes, their symmetries and their areas", "known_error": "In our tests on 40 insulators, half of 110 measured Raman lines were met within 1.4%, and nine in ten within 7%."}, "notes": ["Those differ slightly, which adds to the error of any difference between the runs, and can by itself fail a check.", "Strongest means of largest area. Widths aren't calculated, and a narrow line may stand taller.", "Only a few kinds of bond are examined in naming a mode's motion, so it may also stretch others.", "The k-points can move a metal's low modes far: in our tests a denser mesh raised one by half in one metal, and made a large imaginary one real in another."], "caution": "Some of these results are doubtful; see the notes after them.", "values": {"lines_allowed_by_symmetry": 15, "strongest_line_cm-1": null, "strongest_line_percent_of_area": null, "strongest_line_efficiency_1e-9_per_cm_per_sr": null, "total_efficiency_1e-9_per_cm_per_sr": null, "lines": [{"frequency_cm-1": 111, "symmetry": "E″", "area_percent_of_strongest": null, "kinetic_energy_and_motion": "As 99%; turns As₂ groups"}, {"frequency_cm-1": 116, "symmetry": "E″", "area_percent_of_strongest": null, "kinetic_energy_and_motion": "As 83%, Ca 17%; turns As₂ groups"}, {"frequency_cm-1": 121, "symmetry": "E′", "area_percent_of_strongest": null, "kinetic_energy_and_motion": "As 78%, Ca 22%; shifts As₂ groups"}, {"frequency_cm-1": 126, "symmetry": "E″", "area_percent_of_strongest": null, "kinetic_energy_and_motion": "As 87%; turns As₂ groups"}, {"frequency_cm-1": 127, "symmetry": "E′", "area_percent_of_strongest": null, "kinetic_energy_and_motion": "As 77%, Ca 23%; shifts As₂ groups"}, {"frequency_cm-1": 145, "symmetry": "A1′", "area_percent_of_strongest": null, "kinetic_energy_and_motion": "Ca 76%, As 24%"}, {"frequency_cm-1": 167, "symmetry": "E″", "area_percent_of_strongest": null, "kinetic_energy_and_motion": "Ca 86%"}, {"frequency_cm-1": 180, "symmetry": "E″", "area_percent_of_strongest": null, "kinetic_energy_and_motion": "Ca 82%, As 18%"}, {"frequency_cm-1": 181, "symmetry": "E′", "area_percent_of_strongest": null, "kinetic_energy_and_motion": "Ca 93%"}, {"frequency_cm-1": 199, "symmetry": "E′", "area_percent_of_strongest": null, "kinetic_energy_and_motion": "Ca 79%, As 21%"}, {"frequency_cm-1": 212, "symmetry": "E′", "area_percent_of_strongest": null, "kinetic_energy_and_motion": "Ca 72%, As 28%"}, {"frequency_cm-1": 213, "symmetry": "A1′", "area_percent_of_strongest": null, "kinetic_energy_and_motion": "As 93%; stretches As–As"}, {"frequency_cm-1": 219, "symmetry": "E′", "area_percent_of_strongest": null, "kinetic_energy_and_motion": "Ca 76%, As 24%"}, {"frequency_cm-1": 227, "symmetry": "A1′", "area_percent_of_strongest": null, "kinetic_energy_and_motion": "Ca 75%, As 25%"}, {"frequency_cm-1": 253, "symmetry": "A1′", "area_percent_of_strongest": null, "kinetic_energy_and_motion": "As 59%, Ca 41%; stretches As–As"}], "optical_modes_by_where_symmetry_allows_them": {"Raman": "4A1′ + 5E″", "infrared": "3A2″", "Raman and infrared": "6E′", "neither Raman nor infrared": "A1″ + 3A2′"}, "mean_electronic_permittivity": null}, "structure": {"cell": {"a": 7.831, "c": 5.884}, "sites": [["Ca", "3f", 0.3156, 0, 0], ["Ca", "3g", 0.6496, 0, 0.5], ["As", "2e", 0, 0, 0.2879], ["As", "4h", "1/3", "2/3", 0.2171]], "relaxed_in": "r²SCAN+rVV10", "starting_structure": "a measured one from the Crystallography Open Database"}, "ground_state": {"method": "r²SCAN+rVV10", "program": "dft", "energy_above_hull_meV_per_atom": 0, "magnetic_order": "none"}, "notes_on_the_results": {"notes": ["In r²SCAN+rVV10 the crystal has almost no gap, so any laser would be in resonance.", "In r²SCAN+rVV10 the gap is only 0.07 eV, under our limit of 0.1 eV, below which the response to a field may not be converged. So the lines' areas, the permittivity and any longitudinal frequency are unsettled, and nothing that rests on them counts as a value.", "By the unsettled areas, the line of largest area, at 213 cm⁻¹ and of symmetry A1′, has an efficiency of 74923 × 10⁻⁹ per cm and steradian, and 49% of the area of all the transverse lines. Together, they have 152961 × 10⁻⁹ per cm and steradian.", "In the vibration at 213 cm⁻¹, with the largest move of an atom taken as 0.1 Å, the first-order changes of length include −0.09 to +0.20 Å for As–As (2.50 to 2.56 Å long, and changing most at 2.56) and −0.07 to +0.06 Å for Ca–As (2.97 to 3.04 Å long, and changing most at 3.04).", "For the three strongest lines by the unsettled areas, the sites with at least 15% of the kinetic energy are: As2 (85%) in the A1′ line at 213 cm⁻¹; Ca2 (43%) and Ca1 (33%) in the A1′ line at 145 cm⁻¹; As1 (57%) and Ca1 (40%) in the A1′ line at 253 cm⁻¹. An element's sites are numbered in the structure's order.", "With a least direct gap of only 1.23 eV in r²SCAN+rVV10, the Raman strengths are rough, and in our test a gap of 1.2 eV gave ZnO the wrong strongest line. They grow fast as a gap narrows, so any error in the gap shows in them, and a laser of 2.33 eV that is near the real gap, or above it, gives other strengths, by resonance.", "Polar modes are given at their transverse frequencies, with only the Raman area that is scattered within about 15 cm⁻¹ of those. Their longitudinal and oblique waves scatter at other frequencies, up to 264 cm⁻¹, and are left out of the lines, the total and the shares.", "Its harmonic spectrum, by frozen waves, isn't settled, since in the runs for the forces the crystal didn't keep the energy or the gap with which it relaxed. So its stability isn't known, and the same may have spoilt the numbers here.", "The remaining notes are on the crystal's structure and ground state.", "Learned potentials relaxed some other structures of this formula and put them higher, and DFT didn't calculate them, so one may still be lower.", "In r²SCAN+rVV10, a gap as narrow as this crystal's is often half the real one, or less."]}, "run_times": {"this_property": ["r²SCAN+rVV10 finite-difference Γ-point phonons with their ground state (12 atoms, 441 k-points): 6.5 min on 16 vCPUs (AMD EPYC).", "r²SCAN+rVV10 finite-difference Γ-point phonons with their ground state (12 atoms, 96 k-points): 69 s on 16 vCPUs (AMD EPYC).", "r²SCAN DFPT permittivity and Born charges with their ground state (12 atoms, 96 k-points, 891-point k-mesh for the density and further k-points of its own for the field's response): 3.4 min on 16 vCPUs (AMD EPYC).", "r²SCAN DFPT Raman tensors and χ⁽²⁾ with their ground state (12 atoms, 36 k-points, 1,815-point k-mesh for the density and further k-points of its own for the field's response): 20 min on 16 vCPUs (AMD EPYC).", "Together these used 8.3 vCPU-hours."]}}